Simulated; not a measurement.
{"material": "amorphous SiO₂/largely crystalline HfO₂ with an oxide layer of 75% P and 25% Dy", "family": "dipole layers between amorphous silica and largely crystalline hafnia", "design": {"dopant": "Dy", "codopant": "P", "share": 75}, "added_cations_1e14_per_cm2": {"Dy": 1.81, "P": 5.44}, "method": "Learned potentials made this structure. NEP89 quenched the two films, and PET-MAD relaxed them, and then, with every mass set to 25 u, melted the middle of the stack at 5000 K, held it at 3200 K for 4.5 ps, cooled it to 1400 K in 9 ps and then to 100 K, and relaxed it. r²SCAN in our DFT code at 500 eV (PAW, Γ point, dipole correction) then relaxed it for up to 12 steps, towards 0.12 eV/Å. Atoms tagged 0 stayed where the potentials put them, and those tagged 2 moved as one body. The undoped stacks' and crystalline oxides' values were calculated beforehand in our DFT code, with the same PAW files. A threshold shift is the vacuum step of a blank, which is the same stack with a layer of HfO₂, less this stack's. The learned potential is poor for open 4f shells, so it melted Y in place of Dy, and only the DFT relaxation tells the two apart. There Dy is trivalent, with its 4f electrons held in the core, so their levels are left out of the gap. In trials with P alone, no chain of bonds joined the silica to the hafnia in 3 of 16 cells. The shift of such a cell is that of two separate faces with the oxide between them, and not of a bonded gate stack.", "check_against_measurements": "This method missed its check: for six elements, differences between mean shifts were 0.32 V off, where 0.25 was allowed and predicting no change gives 0.44. That supports a large change's direction, and not its size. The other quantities are unchecked. Measured with Dy alone, in other stacks: about −0.25 V from a 1 nm cap, of which an unknown share reached the interface (Van Elshocht et al., Journal of Vacuum Science and Technology B 27, 209, 2009). No measured shift was compared for P.", "limits": "There is no silicon channel, gate metal or fixed charge, and the layer was put at the interface by hand. The potentials have no explicit long-range electrostatics. PET-MAD's energies favour large dipoles more than r²SCAN's do, so it probably exaggerates differences between layers. The slab's free faces can set its gap. The melt's height is fixed by an assumed volume for each oxide, which the added thickness mostly repeats.", "note": "This is one small glass. Its step scatters from glass to glass by 0.6 to 1.2 V, depending on the layer, so only the mean of many is a prediction. A state's shares are as our DFT code divides it among the atoms, and another division would give other shares.", "caution": "Some of these results are doubtful; see the notes after them.", "zero_of_the_shifts": "The blank only adds HfO₂ to HfO₂, which should shift nothing, yet its vacuum step lies 0.26 ± 0.05 V from that of the stack with no layer, for an unknown cause. So the zero of these shifts is unsure by about that much, and those from the blank were mostly more negative than the measured ones.", "threshold_shift_of_all_cells_V": {"mean": -0.463, "standard_error": 0.103, "cells": 126, "mean_from_the_stack_with_no_layer": -0.189}, "r2SCAN": {"vacuum_step_hafnia_less_silica_eV": 0.937, "slab_gap_eV": 3.258, "highest_filled_state_shares": {"Si": 0.0, "O": 0.95, "Hf": 0.05, "Dy": 0.0, "P": 0.0}, "lowest_empty_state_shares": {"Si": 0.24, "O": 0.73, "Hf": 0.0, "Dy": 0.03, "P": 0.0}, "threshold_shift_V": -2.481, "largest_force_left_eV_per_angstrom": 0.049, "dopants": {"Dy": {"effective_coordination_number": 4.19, "oxygen_bond_angstrom": 2.184, "share_of_its_oxygens_on_Si": 0.0, "share_of_its_oxygens_on_Hf": 0.22}, "P": {"effective_coordination_number": 3.93, "oxygen_bond_angstrom": 1.537, "share_of_its_oxygens_on_Si": 0.04, "share_of_its_oxygens_on_Hf": 0.61}}, "Si_O_Si_bridges": 47, "oxygens_on_one_Si": 2, "O_O_bonds": 0}, "structure_from_the_learned_potentials": {"cell_angstrom": [10.5, 10.5, 30.0], "elements": "Si O Si Si Si O O O O Si O O Si O O O O O Si O O Si O O Si Si O Si O Si O O O O Si O O Si O Si O O O Si Si O Si Si Si O Si O O O Si O O O O O O O O Si O O O O O Si O O Hf O Hf O O O O O O Hf O O O Hf Hf O Hf O O Hf Hf Hf O O Hf O Hf O O Hf Hf Hf O Hf O O O Hf O O Hf Hf Hf O O O O O O Hf O O Hf O O O O O O O O O O Hf O O Hf Hf O O O O O Dy P Dy O O P O O O O P O O O P O O P O O O O O P O", "tags": "00001001110001000001110011011001110110111000011011000011100110111100100022121212221221212222211121112112212222112212212112211122222111111211111111111111111111111111111111", "positions_angstrom": [[8.664, 9.329, 6.22], [10.185, 8.838, 6.16], [7.684, 6.596, 6.074], [7.259, 2.282, 8.499], [8.884, 8.595, 11.047], [2.057, 10.131, 6.142], [5.978, 1.662, 7.706], [0.496, 4.939, 9.942], [4.105, 7.569, 11.873], [2.752, 2.346, 9.107], [9.453, 3.037, 5.227], [3.985, 9.291, 7.617], [4.941, 5.082, 6.247], [10.21, 8.181, 10.223], [10.035, 4.465, 7.476], [1.264, 8.725, 8.205], [8.048, 9.364, 7.741], [1.68, 3.224, 8.273], [7.469, 8.053, 8.54], [3.181, 9.742, 12.846], [3.577, 7.273, 9.407], [1.679, 9.999, 13.573], [6.226, 5.941, 5.73], [8.746, 0.332, 5.61], [5.233, 4.356, 9.179], [3.881, 6.366, 10.718], [8.416, 2.32, 7.384], [9.274, 0.846, 10.323], [4.093, 3.22, 9.386], [5.539, 1.998, 6.16], [4.389, 0.881, 5.89], [2.674, 5.472, 11.222], [1.984, 9.227, 10.667], [7.904, 1.378, 9.666], [3.386, 0.126, 6.931], [2.172, 1.832, 10.539], [0.432, 6.156, 12.356], [2.026, 5.938, 6.094], [8.801, 10.172, 11.33], [3.416, 9.082, 11.393], [6.712, 3.682, 9.128], [6.88, 1.986, 5.237], [7.811, 8.13, 5.472], [4.512, 8.522, 8.918], [0.859, 4.606, 8.39], [10.451, 0.145, 9.403], [1.038, 2.053, 11.687], [1.22, 8.806, 6.584], [1.131, 5.032, 11.442], [5.154, 5.41, 10.442], [9.922, 4.499, 5.847], [8.8, 5.603, 5.451], [1.813, 5.718, 7.695], [5.887, 7.891, 8.399], [10.251, 7.352, 13.2], [10.029, 2.039, 11.078], [6.585, 0.636, 15.747], [4.932, 5.23, 7.85], [3.539, 5.602, 5.628], [1.098, 0.855, 12.801], [0.608, 0.237, 18.707], [0.9, 5.006, 5.331], [4.534, 9.502, 10.266], [0.76, 9.241, 9.606], [7.657, 8.082, 10.141], [8.886, 7.847, 12.452], [4.967, 3.49, 5.936], [1.839, 7.519, 5.841], [0.743, 8.629, 13.325], [8.409, 1.913, 5.813], [7.998, 6.759, 7.688], [3.024, 1.074, 8.174], [6.285, 5.227, 23.247], [7.397, 3.477, 22.957], [4.82, 0.017, 20.552], [10.118, 10.474, 22.759], [9.545, 2.197, 19.185], [7.727, 1.728, 24.771], [8.347, 1.306, 14.07], [4.918, 1.724, 24.723], [10.117, 3.47, 22.755], [3.621, 10.474, 24.346], [0.821, 8.717, 21.067], [2.148, 10.473, 22.954], [7.398, 10.479, 22.958], [5.741, 9.572, 16.76], [1.033, 1.724, 23.236], [1.527, 3.714, 19.085], [1.035, 8.724, 23.239], [2.476, 8.725, 24.769], [2.476, 1.727, 24.762], [8.873, 3.474, 24.344], [1.035, 5.223, 23.237], [0.113, 3.482, 20.439], [5.987, 1.724, 21.048], [4.101, 0.578, 16.531], [6.286, 8.728, 23.246], [7.792, 5.662, 16.008], [10.394, 6.933, 20.611], [7.279, 8.582, 17.394], [4.869, 10.477, 22.763], [7.37, 5.674, 19.8], [4.355, 7.113, 20.651], [8.872, 10.476, 24.346], [7.729, 5.225, 24.773], [2.181, 0.046, 17.128], [10.17, 1.725, 24.716], [4.919, 5.226, 24.722], [2.147, 6.974, 22.955], [6.282, 1.727, 23.246], [5.914, 7.124, 19.413], [3.056, 0.012, 18.941], [3.621, 6.973, 24.347], [3.619, 3.474, 24.346], [1.8, 10.493, 20.516], [10.116, 6.973, 22.755], [4.919, 8.724, 24.719], [3.491, 8.949, 20.898], [2.476, 5.224, 24.768], [9.419, 0.864, 17.022], [3.408, 1.486, 20.945], [8.875, 6.974, 24.347], [7.729, 8.73, 24.773], [5.699, 10.089, 18.761], [4.567, 3.151, 20.728], [0.938, 5.307, 21.165], [4.868, 6.975, 22.762], [10.171, 5.222, 24.712], [4.868, 3.474, 22.764], [2.148, 3.476, 22.951], [10.171, 8.72, 24.715], [2.053, 8.507, 17.154], [8.485, 7.412, 20.124], [6.163, 8.972, 21.119], [9.194, 4.941, 20.088], [7.304, 8.895, 19.351], [0.846, 1.68, 21.132], [7.397, 6.978, 22.963], [4.84, 2.188, 15.595], [3.069, 4.665, 18.495], [3.112, 2.36, 14.519], [4.485, 3.293, 18.766], [6.194, 4.978, 21.143], [8.529, 3.438, 16.862], [3.112, 6.971, 18.902], [9.735, 2.427, 15.421], [6.946, 0.771, 14.187], [5.887, 7.943, 13.572], [1.455, 1.931, 16.465], [9.558, 6.668, 14.537], [9.636, 0.827, 18.522], [6.83, 4.814, 18.086], [5.806, 1.756, 13.813], [8.82, 4.254, 14.182], [1.772, 10.208, 15.121], [7.33, 4.32, 16.754], [3.704, 5.132, 20.454], [7.194, 6.197, 13.695], [1.043, 3.814, 15.026], [1.913, 7.198, 17.913], [6.751, 9.914, 13.511], [6.175, 3.681, 15.987], [8.349, 5.63, 14.506], [2.031, 5.942, 17.062], [5.126, 8.3, 15.408], [8.705, 10.35, 19.256], [1.163, 3.593, 12.188], [3.304, 3.64, 16.474], [2.177, 3.013, 15.589], [0.608, 7.199, 18.724]]}, "structure_after_r2SCAN": {"cell_angstrom": [10.5, 10.5, 30.0], "elements": "Si O Si Si Si O O O O Si O O Si O O O O O Si O O Si O O Si Si O Si O Si O O O O Si O O Si O Si O O O Si Si O Si Si Si O Si O O O Si O O O O O O O O Si O O O O O Si O O Hf O Hf O O O O O O Hf O O O Hf Hf O Hf O O Hf Hf Hf O O Hf O Hf O O Hf Hf Hf O Hf O O O Hf O O Hf Hf Hf O O O O O O Hf O O Hf O O O O O O O O O O Hf O O Hf Hf O O O O O Dy P Dy O O P O O O O P O O O P O O P O O O O O P O", "tags": "00001001110001000001110011011001110110111000011011000011100110111100100022121212221221212222211121112112212222112212212112211122222111111211111111111111111111111111111111", "positions_angstrom": [[8.664, 9.329, 6.22], [10.185, 8.838, 6.16], [7.684, 6.596, 6.074], [7.259, 2.282, 8.499], [8.912, 8.571, 11.042], [2.057, 10.131, 6.142], [5.978, 1.662, 7.706], [0.488, 4.947, 9.936], [4.072, 7.572, 11.86], [2.758, 2.352, 9.108], [9.453, 3.037, 5.227], [3.985, 9.291, 7.617], [4.941, 5.082, 6.247], [10.234, 8.177, 10.202], [10.035, 4.465, 7.476], [1.264, 8.725, 8.205], [8.048, 9.364, 7.741], [1.68, 3.224, 8.273], [7.469, 8.053, 8.54], [3.241, 9.77, 12.83], [3.578, 7.272, 9.39], [1.75, 10.035, 13.592], [6.226, 5.941, 5.73], [8.746, 0.332, 5.61], [5.238, 4.362, 9.185], [3.885, 6.371, 10.711], [8.416, 2.32, 7.384], [9.277, 0.84, 10.328], [4.106, 3.217, 9.364], [5.539, 1.998, 6.16], [4.389, 0.881, 5.89], [2.687, 5.443, 11.159], [2.003, 9.268, 10.649], [7.914, 1.384, 9.66], [3.386, 0.126, 6.931], [2.181, 1.844, 10.532], [0.505, 6.188, 12.361], [2.026, 5.938, 6.094], [8.801, 10.15, 11.305], [3.428, 9.093, 11.384], [6.718, 3.69, 9.105], [6.88, 1.986, 5.237], [7.811, 8.13, 5.472], [4.512, 8.522, 8.918], [0.859, 4.606, 8.39], [10.448, 0.149, 9.387], [1.054, 2.06, 11.691], [1.22, 8.806, 6.584], [1.143, 5.042, 11.438], [5.166, 5.422, 10.431], [9.922, 4.499, 5.847], [8.8, 5.603, 5.451], [1.813, 5.718, 7.695], [5.887, 7.891, 8.399], [10.331, 7.389, 13.216], [10.044, 2.025, 11.078], [6.698, 0.816, 15.806], [4.932, 5.23, 7.85], [3.539, 5.602, 5.628], [1.144, 0.869, 12.793], [0.756, 0.336, 18.707], [0.9, 5.006, 5.331], [4.55, 9.5, 10.255], [0.768, 9.255, 9.606], [7.689, 8.055, 10.129], [8.968, 7.842, 12.445], [4.967, 3.49, 5.936], [1.839, 7.519, 5.841], [0.826, 8.663, 13.316], [8.409, 1.913, 5.813], [7.998, 6.759, 7.688], [3.024, 1.074, 8.174], [6.517, 5.304, 23.244], [7.628, 3.554, 22.953], [5.035, 0.096, 20.608], [10.35, 10.552, 22.756], [9.711, 2.304, 19.184], [7.959, 1.805, 24.767], [8.428, 1.378, 14.061], [5.15, 1.801, 24.719], [10.349, 3.547, 22.752], [3.852, 10.551, 24.342], [1.036, 8.78, 21.05], [2.38, 10.55, 22.95], [7.63, 10.556, 22.954], [5.875, 9.733, 16.838], [1.265, 1.801, 23.233], [1.688, 3.798, 19.069], [1.267, 8.801, 23.235], [2.708, 8.802, 24.765], [2.707, 1.804, 24.759], [9.104, 3.551, 24.34], [1.266, 5.3, 23.234], [0.297, 3.565, 20.463], [6.204, 1.812, 21.033], [4.205, 0.717, 16.546], [6.517, 8.805, 23.242], [7.936, 5.762, 16.098], [10.587, 7.002, 20.619], [7.433, 8.732, 17.362], [5.101, 10.554, 22.759], [7.569, 5.774, 19.815], [4.555, 7.186, 20.661], [9.104, 10.554, 24.342], [7.961, 5.302, 24.77], [2.294, 0.134, 17.162], [10.402, 1.802, 24.712], [5.151, 5.303, 24.718], [2.379, 7.051, 22.952], [6.514, 1.804, 23.243], [6.107, 7.216, 19.407], [3.202, 0.058, 18.922], [3.853, 7.05, 24.344], [3.85, 3.551, 24.342], [1.988, 10.563, 20.523], [10.347, 7.05, 22.752], [5.15, 8.801, 24.715], [3.712, 9.021, 20.912], [2.708, 5.301, 24.764], [9.573, 0.963, 17.022], [3.626, 1.563, 20.925], [9.106, 7.052, 24.343], [7.96, 8.808, 24.769], [5.874, 10.198, 18.791], [4.785, 3.224, 20.721], [1.152, 5.383, 21.153], [5.099, 7.052, 22.759], [10.402, 5.299, 24.709], [5.099, 3.552, 22.76], [2.38, 3.553, 22.947], [10.402, 8.797, 24.711], [2.202, 8.597, 17.17], [8.693, 7.511, 20.082], [6.41, 9.061, 21.115], [9.385, 5.037, 20.125], [7.5, 8.976, 19.345], [1.064, 1.768, 21.118], [7.629, 7.055, 22.959], [4.92, 2.317, 15.629], [3.234, 4.75, 18.511], [3.206, 2.446, 14.496], [4.632, 3.358, 18.739], [6.405, 5.067, 21.141], [8.585, 3.47, 16.84], [3.282, 7.068, 18.919], [9.826, 2.5, 15.426], [7.021, 0.873, 14.24], [5.816, 8.055, 13.729], [1.542, 2.01, 16.43], [9.652, 6.764, 14.577], [9.792, 0.935, 18.525], [6.976, 4.856, 18.148], [5.89, 1.85, 13.834], [8.837, 4.391, 14.189], [1.873, 10.262, 15.123], [7.421, 4.404, 16.789], [3.906, 5.206, 20.446], [7.233, 6.396, 13.841], [1.131, 3.892, 14.996], [2.094, 7.279, 17.918], [6.791, 9.977, 13.639], [6.238, 3.853, 15.996], [8.407, 5.763, 14.575], [2.252, 6.044, 17.043], [5.124, 8.434, 15.558], [8.866, 10.458, 19.258], [1.163, 3.603, 12.175], [3.383, 3.726, 16.449], [2.264, 3.09, 15.565], [0.782, 7.231, 18.709]]}, "notes_on_the_results": {"known_limit": "Where our DFT code holds a lanthanide's 4f shell in the core, it uses pslibrary's PAW files with an added f projector. That projector was set by agreement with VASP, so a repeat in VASP isn't wholly independent. "}, "run_times": ["melt and quench of 2 cells with the learned potential PET-MAD, 64 runs (170 atoms): 3,767 to 6,128 s each on 4 vCPUs (AMD EPYC).", "r²SCAN relaxation in our DFT code, 128 runs (170 atoms): 126 to 942 s each on 16 vCPUs (AMD EPYC, Intel Xeon).", "HSE06 single point in our DFT code, 4 runs (170 atoms): 458 to 932 s each on 16 vCPUs (AMD EPYC, Intel Xeon)."]}